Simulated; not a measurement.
{"formula": "TaFe2Al5", "space_group": "I4/mmm", "property": "optical response and colour of a metal", "method": {"name": "r²SCAN", "program": "dft", "known_error": "In our tests on 21 metals, its reflectance near 633 nm missed the measured one by 4 percentage points in the median, but by 19 to 28 in copper, TiN and AuAl₂, and in an earlier test by 38 in VN."}, "notes": ["The spectrum is that of independent particles, without local fields or spin–orbit coupling. The free electrons' damping isn't calculated, but taken as 0.1 eV. The transitions between bands are smeared by 0.1 eV, and their lifetimes, which would smooth peaks and dips, are left out.", "A reflectance is a flat surface's at normal incidence, and the colour is that of its mirror reflection in daylight. They and ε are means over polarisations. The film is free-standing and has that mean ε, and the sunlight is AM1.5G. The sphere is far smaller than the wavelength, and a value for a range is a mean over photon energy.", "These are the figures of the magnetic order that is given, and can change much with that order. The plasma energy and colour can be far off if the moments are false. Its magnetic order, with its orbitals, has less symmetry than the structure, and so adds to any difference between polarisations. Domains, or warmth, would average that part out.", "The lowest plasmon is taken as the first energy at which ε₁ rises through zero with an ε₂ under 2, or under 5 if that zero is sharp. The strongest peak of energy loss can lie far higher. Over 8 eV ε₁ often grazes zero, so the plasmon can be many eV wide, and another zero could have counted. Its energy hasn't been tested against measurement.", "The remaining notes are on the crystal's structure and ground state.", "r²SCAN puts the magnetic metals Cr, Fe and Co too low in energy beside many of their compounds, so one that has been made can seem unstable, most of all where that element is among its competing phases.", "r²SCAN can give a metal moments that are too large, or that the real one lacks, and can choose the wrong order."], "caution": "The crystal's structure or ground state is in some doubt; see the notes after the results.", "structure": {"cell": {"a": 3.885, "c": 14.912}, "sites": [["Ta", "2a", 0, 0, 0], ["Fe", "4e", 0, 0, 0.247], ["Al", "2b", 0, 0, 0.5], ["Al", "8g", 0, 0.5, 0.1403]], "relaxed_in": "r²SCAN", "starting_structure": "a calculated one from the Alexandria database"}, "values": {"unscreened_plasma_energy_of_free_electrons_eV": 2.04, "polarisation_of_plasmon_and_onset": "across c", "lowest_plasmon_eV": 18.13, "interband_onset_eV": null, "reflectance_percent": {"450 nm": 50, "550 nm": 52, "633 nm": 53, "650 nm": 52}, "permittivity_at_633_nm": {"ε1": 5.4, "ε2": 23}, "interband_ε2": {"0.5 eV": 44, "0.75 eV": 41, "1 eV": 33, "1.25 eV": 35, "1.5 eV": 31, "2 eV": 23, "3 eV": 16, "5 eV": 13}, "colour_CIELAB": {"L*": 77, "a*": 0, "b*": 3, "C*": 3}, "sunlight_absorbed_by_an_opaque_piece_percent": 45, "daylight_through_a_10_nm_film_percent": 21, "width_of_hyperbolic_range_eV": null, "absorption_of_a_small_sphere_in_water_um2_per_um3": {"400 to 700 nm": 12, "700 to 1350 nm": 4.1}, "mean_interband_ε2_from_800_to_2500_nm": 36}, "ground_state": {"method": "r²SCAN", "program": "dft", "energy_above_hull_meV_per_atom": 60, "magnetic_order": "antiferromagnetic", "kind_of_order_is_decided_in_this_method": false}, "notes_on_the_results": {"notes": ["The free electrons' plasma energy is 2.04 eV (2.1 across c and 1.9 along c). The plasmon is given for light polarised across c, where the crystal conducts best. That polarisation's ε₁ first rises through zero at 0.52 eV, but with an ε₂ of 46 that is too damped to count as a plasmon. The lowest zero that is sharp, or has little loss, is the plasmon at 18.13 eV.", "For light polarised across c, the ε₂ of the transitions between bands is already over 1 at 0.3 eV, the lowest energy that is looked at, so no onset is given. A clear window, in which it stays under 1 just above the plasmon, is looked for only where the plasmon lies under 5 eV.", "At 633 nm, depending on the polarisation, it reflects 54% across c and 50% along c, a contrast of 4 points.", "The absorption of a small sphere of it in water has no strong, clear peak between 0.5 and 5 eV, but rises to 42 μm² per μm³ by 5 eV. The sphere's plasmon needs ε₁ near −3.5 and a small ε₂.", "From 3.13 eV to 4.64 eV, ε₁ is negative for one polarisation and positive for another, and that is the widest of several such stretches. But to count as hyperbolic it has to be larger in size than ε₂ in both, and no such range is 0.05 eV wide. Within that stretch it comes nearest at 3.98 eV, where ε is 2.6 + 15i across c and −3.1 + 15i along c.", "The order of its spins splits polarisations that the structure makes alike, so its contrast between polarisations and any hyperbolic range may owe something to that order, and aren't given as values.", "The remaining notes are on the crystal's structure and ground state.", "The magnetic order is undecided, since the lowest states are too close to rank with confidence.", "In its magnetic order, a distortion strains the crystal by up to 1.2%, which is averaged out in the structure that is given."]}, "run_times": {"this_property": ["r²SCAN single point with independent-particle optics (16 atoms, 400 k-points, 100-point k-mesh for the optics, 162 bands, k·p interpolation between the k-points, spin-polarised): 51 s on 16 vCPUs (AMD EPYC)."]}}